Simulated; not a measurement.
{"formula": "Mg5InGa", "space_group": "C2/c", "property": "optical response and colour of a metal", "method": {"name": "r²SCAN", "program": "dft", "known_error": "In our tests on 21 metals, its reflectance near 633 nm missed the measured one by 4 percentage points in the median, but by 19 to 28 in copper, TiN and AuAl₂, and in an earlier test by 38 in VN."}, "notes": ["The spectrum is that of independent particles, without local fields or spin–orbit coupling. The free electrons' damping isn't calculated, but taken as 0.1 eV. The transitions between bands are smeared by 0.1 eV, and their lifetimes, which would smooth peaks and dips, are left out.", "A reflectance is a flat surface's at normal incidence, and the colour is that of its mirror reflection in daylight. They and ε are means over polarisations. The film is free-standing and has that mean ε, and the sunlight is AM1.5G. The sphere is far smaller than the wavelength, and a value for a range is a mean over photon energy.", "The lowest plasmon is taken as the first energy at which ε₁ rises through zero with an ε₂ under 2, or under 5 if that zero is sharp. The strongest peak of energy loss can lie far higher. Over 8 eV ε₁ often grazes zero, so the plasmon can be many eV wide, and another zero could have counted. Its energy hasn't been tested against measurement."], "values": {"unscreened_plasma_energy_of_free_electrons_eV": 5.81, "least_unscreened_plasma_energy_over_polarisations_eV": 5.33, "polarisation_of_plasmon_and_onset": "in the direction in which the crystal conducts best", "lowest_plasmon_eV": 11.77, "interband_onset_eV": null, "reflectance_percent": {"450 nm": 84, "550 nm": 82, "633 nm": 81, "650 nm": 81}, "permittivity_at_633_nm": {"ε1": -32, "ε2": 27}, "interband_ε2": {"0.5 eV": 87, "0.75 eV": 63, "1 eV": 59, "1.25 eV": 62, "1.5 eV": 51, "2 eV": 25, "3 eV": 6.3, "5 eV": 1.1}, "plasmonic_quality_−ε1/ε2_at_633_nm": 1.2, "colour_CIELAB": {"L*": 93, "a*": 0, "b*": -1, "C*": 1}, "sunlight_absorbed_by_an_opaque_piece_percent": 19, "daylight_through_a_10_nm_film_percent": 14, "width_of_hyperbolic_range_eV": 0.0, "absorption_of_a_small_sphere_in_water_um2_per_um3": {"400 to 700 nm": 6.5, "700 to 1350 nm": 2.1}, "mean_interband_ε2_from_800_to_2500_nm": 62}, "structure": {"cell": {"a": 7.81, "b": 8.174, "c": 10.099, "beta": 107.5}, "sites": [["Mg", "4e", 0, 0.1572, 0.25], ["Mg", "8f", 0.1118, 0.3545, 0.5326], ["Mg", "8f", 0.2008, 0.1954, 0.8367], ["In", "4a", 0, 0, 0], ["Ga", "4e", 0, 0.4985, 0.25]], "relaxed_in": "r²SCAN", "starting_structure": "a calculated one from the Alexandria database"}, "ground_state": {"method": "r²SCAN", "program": "dft", "energy_above_hull_meV_per_atom": 93, "magnetic_order": "none"}, "notes_on_the_results": {"notes": ["The free electrons' plasma energy is 5.81 eV (6.2 at 3° from a, 5.8 nearly perpendicular to the ab plane and 5.3 along b). The plasmon is given for light polarised in the direction in which the crystal conducts best. With the transitions between bands, the lowest plasmon lies at 11.77 eV, where that polarisation's ε₁ rises through zero and ε₂, with the free electrons' part, is 0.11.", "For light polarised in the direction in which the crystal conducts best, the ε₂ of the transitions between bands is already over 1 at 0.3 eV, the lowest energy that is looked at, so no onset is given. A clear window, in which it stays under 1 just above the plasmon, is looked for only where the plasmon lies under 5 eV.", "At 633 nm, depending on the polarisation, the reflectance runs from 78 to 83%, a contrast of 5 points.", "The absorption of a small sphere of it in water has no strong, clear peak between 0.5 and 5 eV, but rises to 154 μm² per μm³ by 5 eV. The sphere's plasmon needs ε₁ near −3.5 and a small ε₂.", "From 0.97 eV to 1.19 eV, ε₁ is negative for one polarisation and positive for another. But to count as hyperbolic it has to be larger in size than ε₂ in both, and no such range is 0.05 eV wide. Within that stretch it comes nearest at 1.08 eV, where ε is −54 + 55i perpendicular to the bc plane and 9.6 + 68i along b."]}, "run_times": {"this_property": ["r²SCAN single point with independent-particle optics (14 atoms, 243 k-points, 165 bands, k·p interpolation between the k-points): 4.7 min on 16 vCPUs (Intel Xeon)."]}}